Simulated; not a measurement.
{"step": "TaH3(NH3)Cp2* → TaH3Cp2* + NH3*", "abbreviations": {"Cp": "cyclopentadienyl, C5H5"}, "face": "ε-TaN(10-11)", "about": "Part of a network of reactions for the thermal atomic layer deposition of TaN on itself. The slab was cut from the crystal at rev-vdW-DF2's lattice (a = 5.210, c = 2.913 Å), and is 9.2 Å thick, with its lowest 58% of atoms held and N outermost. In rev-vdW-DF2 it had the lowest surface energy of 12 endings with the film's own formula, of 4 low-index faces that aren't polar, each in its smallest cell. In rev-vdW-DF2's tests of this slab with Cl, CO and an adatom, a finer k-mesh than the energies' moved an energy of adsorption by up to 0.02 eV (0.7%), a wider cell (where the site was the same) by 0.006 eV (0.3%), and more held layers by 0.03 eV (1.1%), where the percentages are of those energies' mean size. Vibrations are taken on a rigid slab, so by the reduced mass the stretch of a bond to one of its N, other than H's, can be a quarter or more too low. The film is taken to be this form of the crystal, though it may grow in another, or be amorphous.", "method": "Plane-wave PAW DFT in our DFT code. rev-vdW-DF2 made the structures and vibrations, from starts that learned potentials proposed, and r²SCAN+rVV10, optB88-vdW and RPBE are single points on those structures. optB88-vdW is close kin to rev-vdW-DF2, so their agreement shows little, and RPBE has no dispersion, so it binds large fragments too weakly. A star marks what is adsorbed. Each fragment is alone in its cell on a clean face, where a film that grows is crowded and rough. Energies are electronic, with no zero-point energy unless they say so. The slab is Ta84N84, with its lowest 98 atoms held, in a cell of 1.96 nm² by 27.5 Å, with a dipole correction. Its k-mesh is 2×2 shifted for structures and 2×2 shifted for energies, which are extrapolated from a Gaussian smearing of 0.2 eV. Each energy had a search for lower electronic states. rev-vdW-DF2's also tested for a magnet, and the other methods have spin only where it found one. Wavenumbers are with the slab held still, so by the reduced mass the stretch of a bond to one of its atoms is too low, by up to about half where that atom is much the lighter. Reactants and products are each at their lowest found, and apart, from runs that aren't among those timed here. For a metal complex that any cycle doses, a whole silane, H2, O2, O3 and N2O, that is only among the forms in which it lands from the gas. Atoms count as bonded within 1.22 times the sum of their covalent radii plus 0.1 Å, and hollows of different stacking aren't told apart.", "search": "The learned potential PET-MAD began 18 scans and 40 guesses with the bonds half made, and refined the lowest, which it also tried at 24 other places. Another learned potential climbed from 32 copies of the lowest tops. A second search began from a low pose of TaH3(NH3)Cp2* that DFT had relaxed. DFT tried 5 of the lowest paths, and a lower one may exist. Moves between sites and conformers are taken to be faster than the step. One calculator jumped between all these structures, which is the likely cause of any warning on its trajectory's energy.", "known_errors": ["Against 15 barriers of small molecules on Ru, Rh, Ir and NiAl, derived from measurements (three are those of functionals that match molecular beams, one of them RPBE), the mean absolute error was 0.41 eV (46% of the mean size) in rev-vdW-DF2, 0.50 (55%) in r²SCAN+rVV10, 0.35 (39%) in optB88-vdW and 0.16 (18%) in RPBE. On average rev-vdW-DF2 put the 7 from the gas 0.56 eV (77%) too low, the 5 splittings on the surface 0.29 eV (31%) too low and the 3 recombinations 0.28 eV (22%) too high. In rev-vdW-DF2, 29 differences between them of over 0.2 eV (0.87 on average) were 58% off, and 86% had the right sign. So rev-vdW-DF2 missed our pass mark (0.2 eV and 25%, with differences under 50% off and 85% right in sign). RPBE met it. Trends between faces are barely tested. No measured case had a halogen, a precursor or a large ligand, or was on Mo or a silicide.", "In all 26 whole reactions that were checked against tabulated enthalpies (of metal halides, carbonyls and RuO₄), all four methods put the way from the gaseous precursor to the film too far uphill, by a mean 1.6 to 1.9 eV a molecule (47% to 57% of the mean size). Their spread doesn't show this error, and how it's shared among the steps is unknown.", "A random 162 steps were searched again on PET-MAD alone, about three times as hard and from another seed. In rev-vdW-DF2 its top was over 0.1 eV lower (about 14% of a typical barrier) in 24, and that much higher in 11. Only 10 of the lower ones were converged saddles that lead to the products, and those were at most 0.5 eV lower.", "As a test of the program alone, VASP made r²SCAN+rVV10 single points on the same structures for 1099 steps of smaller fragments without spin. Its barriers differed from our DFT code's by a mean 0.004 eV (0.6% of their mean size), and by at most 0.03."], "outcome": "The top is a saddle that was converged on DFT's forces, with a negative curvature along its mode. DFT relaxations from its two sides gave the structures before and after it. Those could stop at 0.05 eV/Å, so either may be a shelf and no true minimum.", "top_above_the_reactants_eV": {"rev-vdW-DF2": 0.64, "r²SCAN+rVV10": 0.65, "optB88-vdW": 0.62, "RPBE": 0.6, "range": "0.05 eV, 8% of their mean size (0.03 eV without RPBE)"}, "reaction_energy_eV": {"rev-vdW-DF2": -1.56, "r²SCAN+rVV10": -1.65, "optB88-vdW": -1.57, "RPBE": -1.73, "range": "0.17 eV, 10% of their mean size (0.09 eV without RPBE)", "signs": "agree"}, "rates": {"about": "By transition-state theory, at kT/h over the highest in free energy of the top and the two sides, with no tunnelling, diffusion or count of equivalent paths. Where two fragments meet, a constant is per site, and is to be multiplied by both coverages. The adsorbate's atoms vibrate harmonically on a rigid slab, with imaginary modes and those under 50 cm⁻¹ raised to that, which understates the entropy of what is loosely bound.", "°C": [200, 300, 400], "forward": {"rev-vdW-DF2_zero_point_change_to_the_top_eV": -0.06, "rev-vdW-DF2_prefactor_over_the_top_at_300_°C_per_s": "7.9e+12", "log10_rate_constant_per_s": {"rev-vdW-DF2": [6.6, 7.8, 8.6], "r²SCAN+rVV10": [6.5, 7.7, 8.5], "optB88-vdW": [6.8, 7.9, 8.7], "RPBE": [7.1, 8.2, 8.9], "range": [0.6, 0.5, 0.4], "range_without_RPBE": [0.3, 0.2, 0.2]}}, "backward": {"rev-vdW-DF2_zero_point_change_to_the_top_eV": 0.01, "rev-vdW-DF2_prefactor_over_the_top_at_300_°C_per_s": "9.8e+11", "log10_rate_constant_per_s": {"rev-vdW-DF2": [-11.6, -7.4, -4.6], "r²SCAN+rVV10": [-12.6, -8.3, -5.3], "optB88-vdW": [-11.4, -7.3, -4.5], "RPBE": [-12.8, -8.5, -5.5], "range": [1.4, 1.2, 1.0], "range_without_RPBE": [1.2, 1.0, 0.8]}}}, "in_rev-vdW-DF2": {"apart": {"TaH3(NH3)Cp2*": "Ta to 1 N and 1 Ta; C to 1 Ta (×2); C to 2 Ta (×2); H to 1 Ta; H to 2 Ta", "TaH3Cp2*": "Ta to 1 N and 2 Ta; C to 1 Ta (×3); C to 2 Ta; H to 2 Ta; H to 1 Ta", "NH3*": "N to 1 Ta"}, "along_the_path": {"before": {"eV_against_the_top_on_the_structures_mesh": -0.64, "parting_Ta1–N25_Å": 2.3, "bonded": "Ta to 1 N and 1 Ta; C to 1 Ta (×2); C to 2 Ta (×2); H to 1 Ta; H to 2 Ta"}, "top": {"eV_against_the_top_on_the_structures_mesh": 0.0, "parting_Ta1–N25_Å": 2.86, "bonded": "Ta to 1 N and 1 Ta; C to 1 Ta (×2); C to 2 Ta (×2); H to 1 Ta; H to 2 Ta"}, "after": {"eV_against_the_top_on_the_structures_mesh": -0.8, "parting_Ta1–N25_Å": 3.76, "bonded": "Ta to 1 N and 2 Ta; C to 1 Ta (×3); C to 2 Ta; H to 1 Ta; H to 2 Ta; N to 1 Ta"}}, "at_the_top": {"bonds_to_the_slab_Å": {"Ta1–N(s)": [2.13], "Ta1–Ta(s)": [2.94], "C12–Ta(s)": [2.53], "C16–Ta(s)": [2.29, 2.7], "C18–Ta(s)": [2.4, 2.59], "C20–Ta(s)": [2.51], "H22–Ta(s)": [1.93], "H24–Ta(s)": [2.05, 2.14]}, "own_bonds_Å": {"Ta1–C2": 2.45, "Ta1–C4": 2.44, "C2–C4": 1.42, "Ta1–C6": 2.46, "C4–C6": 1.42, "Ta1–C8": 2.48, "C6–C8": 1.42, "Ta1–C10": 2.48, "C2–C10": 1.42, "C8–C10": 1.42, "Ta1–C14": 2.29, "C12–C14": 1.52, "C14–C16": 1.56, "C16–C18": 1.51, "C12–C20": 1.38, "C18–C20": 1.44, "Ta1–H22": 1.85, "Ta1–H23": 1.8, "Ta1–H24": 1.95}, "bader_charge_e": -0.76, "bader_charges_e": {"Ta1": 2.04, "C2": -0.12, "C4": -0.13, "C6": -0.13, "C8": -0.13, "C10": -0.14, "C12": -0.15, "C14": -0.24, "C16": -0.42, "C18": -0.35, "C20": -0.1, "N25": -1.09}, "work_function_eV": {"clean": 4.27, "with_it": 3.56}, "d_band_centre_of_the_bonded_atoms_when_clean_eV": 0.92, "largest_move_of_a_slab_atom_Å": 0.17, "wavenumbers_cm-1": "177i 56 68 83 110 118 137 140 162 170 200 238 256 260 284 289 300 322 371 460 509 541 570 583 595 608 669 692 731 773 775 795 809 815 827 828 833 837 858 897 904 911 911 953 984 1010 1014 1021 1063 1068 1080 1084 1109 1127 1131 1164 1187 1207 1257 1303 1322 1358 1373 1380 1433 1434 1456 1551 1568 1580 1732 2793 2919 3004 3037 3104 3112 3124 3133 3143 3147 3160 3320 3430", "structure_Å": "Ta1 0.00 0.00 1.89; C2 0.59 -0.31 4.25; H3 -0.02 -1.00 4.83; C4 1.73 -0.64 3.48; H5 2.17 -1.63 3.37; C6 2.20 0.55 2.86; H7 3.05 0.64 2.18; C8 1.34 1.61 3.24; H9 1.44 2.64 2.90; C10 0.34 1.08 4.10; H11 -0.47 1.62 4.57; C12 -1.89 -2.55 2.06; H13 -2.67 -1.87 2.42; C14 -0.40 -2.24 2.15; H15 -0.05 -2.55 3.17; C16 0.12 -3.31 1.14; H17 1.17 -3.60 1.25; C18 -0.89 -4.43 1.16; H19 -0.61 -5.47 1.41; C20 -2.10 -3.86 1.71; H21 -3.05 -4.39 1.72; H22 1.29 -0.96 0.99; H23 -1.68 0.00 2.56; H24 0.92 1.07 0.55; N25 -1.07 2.66 1.86; H26 -1.24 3.53 1.31; H27 -0.96 2.96 2.83; H28 -1.95 2.13 1.80; Ta(s) 0.97 -0.43 -0.84; N(s) -0.91 -0.65 0.09; Ta(s) -1.44 -2.71 -0.42; Ta(s) 1.37 -3.64 -1.23; Ta(s) -1.16 -6.04 -0.85; Ta(s) 0.63 2.90 -0.51"}}, "notes": ["Whatever has over nine atoms other than H is in a wider cell than the rest. Each energy is taken against its own cell's clean slab."], "doubts": ["Some of these results are doubtful; see the notes after them."], "notes_on_the_results": {"doubts": ["TaH3(NH3)Cp2* has a ring that lies on the slab, and holds its Ta by only one carbon, so it's well on the way to splitting.", "TaH3Cp2* has a ring that lies on the slab, and holds its Ta by only one carbon, so it's well on the way to splitting."]}, "run_times": ["a search for a fragment's poses with the learned potential PET-MAD (196 atoms): 2,274 s on 16 vCPUs (Intel Xeon).", "a search for a step's saddles with the learned potential PET-MAD, 2 runs (196 atoms): 4,023 to 5,206 s each on 16 vCPUs (AMD EPYC, Intel Xeon).", "a run of our DFT code that needed more memory, 4 runs (168 to 196 atoms): 312 to 999 s each on 16 vCPUs (AMD EPYC, Intel Xeon).", "a run of our DFT code that needed more memory (196 atoms): 8,398 s on 32 vCPUs (AMD EPYC).", "rev-vdW-DF2 search for a saddle and its ends in our DFT code, with the learned potential PET-MAD choosing the steps (196 atoms): 22,922 s on 60 vCPUs (AMD EPYC).", "rev-vdW-DF2 relaxation of a slab in our DFT code (168 atoms): 202 s on 16 vCPUs (Intel Xeon).", "rev-vdW-DF2 single point on a slab in our DFT code, with a search for lower electronic states, 2 runs (168 to 196 atoms): 843 to 890 s each on 32 vCPUs (AMD EPYC, Intel Xeon).", "r²SCAN+rVV10 single point on a slab in our DFT code, with a search for lower electronic states, 2 runs (168 to 196 atoms): 681 to 1,000 s each on 16 vCPUs (Intel Xeon).", "optB88-vdW single point on a slab in our DFT code, with a search for lower electronic states, 2 runs (168 to 196 atoms): 356 to 496 s each on 16 vCPUs (Intel Xeon).", "RPBE single point on a slab in our DFT code, with a search for lower electronic states, 2 runs (168 to 196 atoms): 313 to 431 s each on 16 vCPUs (Intel Xeon).", "rev-vdW-DF2 single point on a slab in our DFT code, with a search for lower electronic states (168 atoms): 192 s on 16 vCPUs (AMD EPYC).", "searches for saddles and their ends with a learned potential, and not DFT (196 atoms): 61 s on one shared H100.", "rev-vdW-DF2 search for a saddle and its ends in our DFT code, with the learned potential PET-MAD choosing the steps, 3 runs (196 atoms): 2,957 to 18,971 s each on 16 vCPUs (AMD EPYC, Intel Xeon).", "rev-vdW-DF2 relaxation of a held top in our DFT code, with the learned potential PET-MAD choosing the steps (196 atoms): 549 s on 32 vCPUs (AMD EPYC).", "rev-vdW-DF2 force constants of an adsorbate by finite differences in our DFT code, 5 runs (196 atoms): 2,664 to 5,409 s each on 16 vCPUs (AMD EPYC, Intel Xeon)."]}